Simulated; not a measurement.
{"formula": "La6As2P3S", "space_group": "C2/m", "property": "Bader charges", "method": {"name": "r²SCAN+rVV10, with Bader's analysis of the density", "program": "our DFT code", "known_error": "In our tests on over 100 crystals, our DFT code's and VASP's mean charges of an element differed by 0.01 e in the median, and by about 0.3 e at most, in perchlorates, where our DFT code's match a calculation with all the electrons."}, "notes": ["A Bader charge is not an oxidation state: in a salt it's usually smaller, and in an alloy it also counts how the atoms share the space.", "Our own script averages the atoms' charges, and gives any maximum of the density on a bond between two like atoms of a non-metal or metalloid to those atoms.", "Electrons between the atoms, as in an electride, count as an atom's unless the density has a maximum there."], "structure": {"cell": {"a": 18.688, "b": 4.287, "c": 8.576, "beta": 103.34}, "sites": [["La", "4i", 0.1657, 0, 0.0862], ["La", "4i", 0.1677, 0, 0.5798], ["La", "4i", 0.4984, 0, 0.7536], ["As", "4i", 0.3348, 0, 0.1694], ["P", "2a", 0, 0, 0], ["P", "4i", 0.3341, 0, 0.6656], ["S", "2c", 0, 0, 0.5]], "relaxed_in": "r²SCAN+rVV10", "starting_structure": "a calculated one from the Alexandria database"}, "values": {"mean_charges_e": {"La": 1.69, "As": -1.69, "P": -1.77, "S": -1.44}, "mean_basin_volumes_Å3": {"La": 22.6, "As": 34.8, "P": 32.8, "S": 30.6}}, "ground_state": {"method": "r²SCAN+rVV10", "program": "our DFT code", "energy_above_hull_meV_per_atom": 6, "magnetic_order": "none"}, "run_times": {"this_property": ["Our DFT code, r²SCAN+rVV10 single point with Bader charges (12 atoms, 288 k-points): 24 s on 16 vCPUs (AMD EPYC)."]}}